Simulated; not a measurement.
{"formula": "RbTl2Cu2F7", "space_group": "I4/mmm", "property": "relaxed structure and formation energy", "method": {"name": "r²SCAN", "program": "our DFT code", "known_error": "On oxides and halides in our tests, it missed measured formation enthalpies by 0.07 eV per atom and volumes by 1% on average. Its competing phases and elements may have used any of our builds. Put on one zero, their energies agreed within 0.13 meV per atom in nine of ten, but about one magnetic run in fifty ended in another state."}, "notes": ["A learned potential took the relaxation's first steps, and DFT finished it. No distortion of lower symmetry was looked for, except any that an order of spins or orbitals brings, so the crystal may be unstable against one.", "The values with spin–orbit coupling rest on a further run, with no atom moved and the spins started along c. All the others leave it out. In our tests on six compounds, our DFT code and VASP differed by 0.01 eV per atom on average in the coupling's effect on the formation energy.", "The hull is built from a list of measured and predicted phases of these elements, in the same method. Most of those were relaxed by a learned potential and then loosely by DFT, which in a few left the potential's cell as it was.", "In our tests the cohesive energies of 22 transition metals missed by 0.4 eV per atom on average, and a compound carries its elements' errors in proportion.", "Without spin–orbit coupling, which lowers free atoms of Tl, Pb, Bi and Po, the cohesive energy is too high.", "The states at the Fermi level are averaged over about 0.1 eV.", "A label such as F1 counts that element's sites, in the structure's order.", "The formation energy is relative to bcc Rb, hcp Tl, fcc Cu and F₂ molecules.", "Our list of phases has no other structure of this formula, so none was compared.", "Without a U, r²SCAN can turn an insulating oxide or halide with moments into a metal.", "r²SCAN can give a metal moments that are too large, or that the real one lacks, and can choose the wrong order."], "caution": "Some of these results are doubtful; see the notes after them.", "structure": {"cell": {"a": 4.149, "c": 21.537}, "sites": [["Rb", "2a", 0, 0, 0], ["Tl", "4e", 0, 0, 0.1828], ["Cu", "4e", 0, 0, 0.4084], ["F", "2b", 0, 0, 0.5], ["F", "4e", 0, 0, 0.3203], ["F", "8g", 0, 0.5, 0.0922]], "relaxed_in": "r²SCAN", "before_relaxation": {"source": "a calculated one from the Alexandria database", "space_group": "I4/mmm", "cell": {"a": 4.17, "c": 22.175}, "sites": [["Rb", "2a", 0, 0, 0], ["Tl", "4e", 0, 0, 0.1844], ["Cu", "4e", 0, 0, 0.4075], ["F", "2b", 0, 0, 0.5], ["F", "4e", 0, 0, 0.318], ["F", "8g", 0, 0.5, 0.093]]}}, "values": {"formation_energy_eV_per_atom": -2.081, "energy_above_hull_meV_per_atom": 25, "cohesive_energy_eV_per_atom": 3.65, "band_gap_eV": 0.0, "states_at_fermi_level_per_eV_per_atom": 0.15, "unenhanced_sommerfeld_coefficient_mJ_per_K2_per_mol_of_atoms": 0.36, "density_g_per_cm3": 6.76, "volume_Å3_per_atom": 15.45, "magnetic_order": "antiferromagnetic", "kind_of_order_is_decided_in_this_method": true, "net_moment_μB_per_formula_unit": 0.0, "formation_energy_with_spin_orbit_eV_per_atom": -2.049, "band_gap_with_spin_orbit_eV": 0.0, "states_at_fermi_level_with_spin_orbit_per_eV_per_atom": 0.15, "dimensions_of_bonding": 3, "is_polar": false, "nearest_neighbours_Å": {"Cu–F": 1.9, "Tl–F": 2.85, "Rb–F": 2.87}, "neighbours": {"Rb": "12 F (8 at 2.87 and 4 at 2.93 Å) [RbF₁₂ cuboctahedron]", "Tl": "9 F (4 at 2.85, 4 at 2.93 and 1 at 2.96 Å)", "Cu": "6 F (1 at 1.90, 1 at 1.97 and 4 at 2.07 Å) [CuF₆ octahedron]", "F1": "2 Cu at 1.97 Å (180° apart) and 4 Rb at 2.93 Å", "F2": "1 Cu at 1.90 Å and 5 Tl (4 at 2.93 and 1 at 2.96 Å)", "F3": "2 Cu at 2.07 Å (179° apart), 2 Tl at 2.85 Å and 2 Rb at 2.87 Å"}, "shortest_distances_of_other_pairs_Å": {"Tl–Cu": 3.53, "Rb–Cu": 3.53, "Rb–Tl": 3.94, "Cu–Cu": 3.94}, "lowest_mixture_of_other_formulas": [{"formula": "Tl2CuF4", "space_group": "Cmce", "share_of_atoms": 0.583, "formation_energy_eV_per_atom": -1.911, "structure_is_from": "our own calculations"}, {"formula": "RbCuF3", "space_group": "I4/mcm", "share_of_atoms": 0.417, "formation_energy_eV_per_atom": -2.38, "structure_is_from": "the Materials Project"}], "energy_above_that_mixture_meV_per_atom": 25}, "notes_on_the_results": {"notes": ["Through its 9 F, Tl shares faces with 4 Tl and 4 Cu, edges with 4 Tl, and corners with 4 Tl and 1 Cu. Through its 6 F, Cu shares faces with 4 Tl, and corners with 1 Tl and 5 Cu (Cu–F–Cu 179 to 180°). That count leaves out Rb.", "The Cu ions lie on a symmetry axis and, by a rough count from the net moment, may have their d level partly filled, and no run started from a Jahn–Teller distortion that alternates from ion to ion. So r²SCAN could have missed a gap that needs such a distortion, or an order of the orbitals or charges."]}, "run_times": {"relaxation_and_ground_state": ["The learned potential PET-MAD, first guess at the structure, which DFT may not use (12 atoms): 16 s on 4 vCPUs (AMD EPYC).", "Our DFT code, r²SCAN single point, 7 runs: from 8 s (12 atoms, 144 k-points, light settings) to 35 s (24 atoms, 72 k-points, spin-polarised, light settings) on 4 vCPUs (Intel Xeon), summing to 2.5 min.", "Our DFT code, r²SCAN single point, 4 runs (24 atoms, spin-polarised, light settings): from 6 s to 13 s (both of those: 72 k-points) on 16 vCPUs, summing to 35 s.", "Our DFT code, r²SCAN relaxation, 5 runs (spin-polarised): from 17 s (12 atoms, 243 k-points, 8 steps) to 41 s (24 atoms, 98 k-points, 6 steps) on 16 vCPUs, summing to 2.3 min.", "Our DFT code, r²SCAN single point with band energies (24 atoms, 288 k-points, bands at 77 k-points, spin-polarised): 72 s on 16 vCPUs (Intel Xeon).", "Our DFT code, r²SCAN single point with density of states (24 atoms, 50 k-points, 400-point k-mesh for the density of states, spin-polarised): 9 s on 16 vCPUs (AMD EPYC).", "Our DFT code, r²SCAN+SOC single point with density of states (24 atoms, 50 k-points, 400-point k-mesh for the density of states): 82 s on 16 vCPUs (AMD EPYC).", "Together these used 1.7 vCPU-hours."]}}